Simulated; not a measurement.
{"formula": "WMn4Ir", "space_group": "F-43m", "property": "magnetic ground state among collinear orders", "method": {"name": "r²SCAN", "program": "dft", "known_error": "On metals of V to Ni other than oxides and halides in our tests, it told rightly whether a magnet has a net moment or is an antiferromagnet in 82 of 96, made strong magnets' net moments 14% too large on average, and gave moments to 13 of 22 that have no magnetic order. Its competing phases and elements may have used any of our builds. Put on one zero, their energies agreed within 0.13 meV per atom in nine of ten, but about one magnetic run in fifty ended in another state."}, "notes": ["The moments are spins alone, and a site's is that within a sphere whose radius is about 0.4 of its atom's shortest bond.", "The values with spin–orbit coupling rest on a further run, with no atom moved and the spins started along c. All the others leave it out.", "Plain r²SCAN's moments in the antiferromagnetic metals that we tested were about right where the measured ones are large, but 1 to 2 μB too high where those are about 2 μB or less. Plain r²SCAN also gives moments, small or large, to many metals that have no magnetic order."], "caution": "Some of these results are doubtful; see the notes after them.", "values": {"magnetic_order": "antiferromagnetic", "kind_of_order_is_decided_in_this_method": true, "net_moment_μB_per_formula_unit": 0.0, "site_moments_μB": {"Mn": [2.29, -2.29]}, "with_spin_orbit": {"sizes_of_spin_moments_μB": {"Mn": 2.28}}, "without_it_on_the_same_k_points": {"sizes_of_spin_moments_μB": {"Mn": 2.28}}, "list_of_orders": [{"order": "the ground state's order (spins opposed in 2/3 of the Mn–Mn pairs at 2.33 Å, 2/3 at 2.36 Å and 2/3 at 4.07 Å)", "energy_meV_per_magnetic_atom": -146}, {"order": "spins opposed in 2/3 of the Mn–Mn pairs at 2.33 Å, none at 2.36 Å and 2/3 at 4.07 Å", "energy_meV_per_magnetic_atom": -127}, {"order": "spins opposed in half of the Mn–Mn pairs at 2.33 Å, half at 2.36 Å and half at 4.07 Å", "energy_meV_per_magnetic_atom": -109}, {"order": "spins opposed in half of the Mn–Mn pairs at 2.33 Å, none at 2.36 Å and half at 4.07 Å", "energy_meV_per_magnetic_atom": -107}, {"order": "parallel spins (1.4 μB on Mn)", "energy_meV_per_magnetic_atom": 0}]}, "structure": {"cell": {"a": 6.72}, "sites": [["W", "4a", 0, 0, 0], ["Mn", "16e", 0.6242, 0.6242, 0.6242], ["Ir", "4c", 0.25, 0.25, 0.25]], "relaxed_in": "r²SCAN", "starting_structure": "a calculated one from the Alexandria database"}, "ground_state": {"method": "r²SCAN", "program": "dft", "energy_above_hull_meV_per_atom": 294}, "notes_on_the_results": {"notes": ["By their coarse meshes of k-points, the list's energies can be several meV off.", "Spins are opposed in 2/3 of the Mn–Mn pairs at 2.36 Å and in 2/3 at 2.39 Å. The spins form alternating (100) layers, 1.7 Å apart.", "This is the lowest state found from 16 collinear starts. The list's distances and energies, per Mn, are from rougher runs with fewer k-points, on the structure relaxed from parallel spins. With the two compared states relaxed and with the full k-points, this state lies 166 meV per Mn below parallel spins. The list leaves out further states, from −85 up.", "In its magnetic order, a distortion strains the crystal by up to 1.1% and shifts atoms by up to 0.01 Å, which is averaged out in the structure that is given."]}}